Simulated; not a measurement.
{"formula": "CsTlRu2O8", "space_group": "C2/m", "property": "altermagnetism and spin splitting", "method": {"name": "r²SCAN", "program": "dft", "known_error": "Its classing of a given order agreed with a second analysis for all 137 antiferromagnets in our tests, so it is as sure as the calculated order and structure."}, "notes": ["These values belong to the calculated collinear order, which may well not be the real one, and another order would have others.", "The values leave out spin–orbit coupling.", "The remaining notes are on the crystal's structure and ground state.", "Without a U, r²SCAN can turn an insulating oxide or halide with moments into a metal.", "The magnetic orders were compared without spin–orbit coupling, which is strong on Ru, and can change which is lowest.", "r²SCAN can give a metal moments that are too large, or that the real one lacks, and can choose the wrong order."], "caution": "The crystal's structure or ground state is in some doubt; see the notes after the results.", "values": {"is_altermagnet": false, "largest_spin_moment_within_a_sphere_μB": 0.38}, "structure": {"cell": {"a": 8.179, "b": 6.262, "c": 9.295, "beta": 94.15}, "sites": [["Cs", "2a", 0, 0, 0], ["Tl", "2c", 0, 0, 0.5], ["Ru", "4i", 0.4522, 0, 0.7298], ["O", "4i", 0.3326, 0, 0.569], ["O", "4i", 0.3477, 0, 0.8841], ["O", "8j", 0.0678, 0.2684, 0.7312]], "relaxed_in": "r²SCAN", "starting_structure": "a calculated one from the Alexandria database"}, "ground_state": {"method": "r²SCAN", "program": "dft", "energy_above_hull_meV_per_atom": 69, "magnetic_order": "antiferromagnetic", "kind_of_order_is_decided_in_this_method": false}, "notes_on_the_results": {"notes": ["In the calculated order, spins are parallel out to 4.40 Å, and opposed in all of the Ru–Ru pairs at 5.03 Å and in none at 5.15 Å. The real crystal's pattern can be another.", "It isn't an altermagnet, since a translation takes one spin's atoms to the other's, which makes the two spins' bands the same at every k-point. None of the orders that were searched is one.", "The remaining notes are on the crystal's structure and ground state.", "The magnetic order is undecided, since the lowest states are too close to rank with confidence."]}}